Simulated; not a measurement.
{"material": "amorphous Si₅₆Sr₃₅P₉ oxide", "family": "silicate glasses and oxynitrides", "design": {"base": "Si", "second": "P", "second_percent": 9, "third": "Sr", "third_percent": 35, "fourth": null, "fourth_percent": 0, "nitrogen": 0}, "nominal_atomic_percent": {"O": 62.89, "P": 3.34, "Si": 20.78, "Sr": 12.99}, "method": "One cell of this glass, which learned potentials quenched from the melt and DFT then relaxed. One cell's values scatter about the glass's. Springs kept the hot anions from pairing. So fast a quench leaves more disorder than a real glass has, and the composition may really crystallise or unmix. VASP then calculated the cells in r²SCAN+rVV10 at one k-point, without spin. A cell counts as relaxed if no force is over 0.15 eV/Å. A learned potential proposes how the ions follow a strain or a field, and directions in which it slides are pinned. That can leave one cell's modulus a fifth too high. The moduli are Voigt's averages, an upper bound. Neighbours are counted within 1.32 times the cation's usual distance to its three nearest anions, and their means are over the cations. The mean bond length averages each kind of bond's median. The formation energy is from the elements' crystals and molecules, whose runs had their own cutoff and k-meshes, with no correction. The electrons' responses are plain r²SCAN's. The spectrum is of independent electrons on a finer mesh, with the empty bands raised by HSE06's shift. Tauc's line is fitted where α is 30,000 to 200,000 per cm, and no gap is given where it ends well below the cells' lowest transitions. The index is at 633 nm, from ε∞ in a finite field, with that spectrum's dispersion.", "check_against_measurements": {"summary": "Against measurements on dense films and bulk glasses of oxides and oxynitrides, this method's mean error, and its root-mean-square error in a change, were: density 1% low and 5% (45 cases); Young's modulus 18% low and 21% (29 cases); index 1% high and 3% (34 cases); dielectric constant κ 3% low and 37% (76 cases); Tauc gap 13% low and 23% (31 cases, and 1 with no value). Over amorphous materials of all sorts, they were 1% high and 2% for 50 bond lengths, and 1% high and 13% for 53 coordination numbers. No formation energy or thermal conductivity was compared.", "properties": {"density": {"bar": "met", "least_change_taken_as_resolved": "12%"}, "Young's modulus": {"bar": "missed, with an error in a change of 21% (23% among films), against a bar of 11% and 64% for predicting no change", "least_change_taken_as_resolved": "26%"}, "refractive index": {"bar": "missed, with an error in a change of 4.1% among films, against a bar of 3.5% and 19% for predicting no change", "least_change_taken_as_resolved": "7%"}, "dielectric constant κ": {"bar": "missed, with an error in a change of 37% (45% among films), against a bar of 15% and 90% for predicting no change", "least_change_taken_as_resolved": "45%"}, "Tauc gap": {"bar": "missed, with an error in a change of 23%, against a bar of 9% and 39% for predicting no change", "least_change_taken_as_resolved": "26%"}, "mean bond length": {"bar": "missed, with an error in a change of 2.7% among films, against a bar of 2% and 22% for predicting no change", "least_change_taken_as_resolved": "4%"}, "mean coordination number": {"bar": "missed, with an error in a change of 13% (15% among films), against a bar of 10% and 69% for predicting no change", "least_change_taken_as_resolved": "17%"}}}, "atoms_in_the_cell": {"O": 63, "P": 4, "Si": 20, "Sr": 13}, "density_g_per_cm3": 3.238, "youngs_modulus_gpa": 63.648, "mean_coordination": 4.973, "mean_bond_length_angstrom": 2.066, "formation_energy_ev_per_atom": -3.088, "bulk_modulus_gpa": 50.704, "shear_modulus_gpa": 24.655, "failures": [], "structure_from_the_learned_potential": {"cubic_cell_side_angstrom": 11.354, "positions_angstrom": {"O": [[3.955, 6.983, 8.973], [1.387, 6.959, 8.903], [4.403, 10.328, 0.086], [4.456, 7.419, 1.118], [2.191, 6.719, 3.538], [10.735, 7.887, 2.556], [7.673, 3.355, 5.511], [0.2, 0.574, 9.051], [7.045, 8.025, 9.276], [6.013, 0.63, 1.039], [4.429, 7.501, 5.141], [10.512, 9.251, 0.56], [5.993, 6.799, 3.141], [6.513, 4.464, 7.712], [5.869, 9.765, 2.129], [7.197, 1.539, 3.402], [10.745, 4.097, 5.72], [8.829, 9.901, 9.377], [8.717, 5.459, 6.652], [1.519, 10.973, 7.128], [8.598, 0.284, 1.558], [5.999, 5.202, 0.976], [4.868, 3.921, 9.728], [9.165, 8.829, 4.374], [1.833, 4.326, 4.616], [6.066, 1.96, 8.487], [2.465, 1.887, 2.495], [4.214, 5.058, 4.126], [9.214, 4.523, 0.419], [9.256, 8.693, 6.992], [7.337, 2.771, 1.064], [6.354, 5.771, 5.559], [0.377, 2.385, 0.963], [2.482, 4.917, 10.011], [0.471, 7.099, 0.415], [9.118, 11.092, 5.825], [6.987, 9.493, 5.849], [2.107, 10.337, 9.52], [0.313, 0.235, 2.539], [1.126, 2.241, 6.058], [10.075, 7.481, 9.153], [3.365, 9.272, 7.08], [7.417, 3.873, 10.014], [11.157, 6.32, 7.047], [7.251, 7.419, 0.941], [3.932, 0.373, 6.898], [1.516, 9.024, 1.559], [9.31, 2.086, 10.477], [6.691, 4.041, 3.286], [11.323, 9.548, 8.406], [2.614, 4.461, 2.063], [2.702, 10.547, 4.977], [10.27, 6.448, 4.63], [5.393, 2.281, 5.131], [2.777, 2.514, 8.83], [2.693, 5.201, 7.343], [3.105, 2.789, 0.039], [0.122, 2.598, 3.618], [4.84, 2.965, 1.901], [6.914, 9.999, 11.191], [10.924, 4.983, 9.359], [6.199, 10.43, 8.653], [0.387, 8.74, 4.944]], "P": [[0.194, 8.351, 1.232], [3.015, 10.598, 6.449], [0.979, 10.722, 8.609], [5.728, 10.441, 0.795]], "Si": [[5.882, 6.824, 1.495], [2.688, 5.233, 3.528], [0.794, 1.728, 2.351], [3.249, 2.998, 1.638], [11.226, 6.386, 8.695], [7.371, 1.198, 1.822], [5.244, 6.305, 4.478], [6.233, 3.447, 8.97], [10.18, 5.592, 5.98], [6.649, 2.783, 4.335], [2.76, 5.979, 8.733], [9.79, 8.95, 8.477], [8.519, 3.275, 11.096], [8.57, 9.59, 5.76], [6.174, 3.854, 1.779], [7.31, 4.721, 6.33], [7.182, 9.577, 9.574], [0.619, 3.298, 4.976], [3.315, 3.516, 9.952], [10.583, 7.993, 4.19]], "Sr": [[8.393, 9.186, 2.002], [2.908, 8.267, 10.838], [4.277, 0.439, 9.396], [0.283, 2.862, 8.331], [6.66, 0.49, 6.602], [0.282, 4.715, 0.443], [0.087, 11.242, 4.906], [2.076, 7.334, 5.994], [5.551, 8.086, 7.322], [8.169, 6.297, 10.437], [3.516, 3.008, 6.4], [3.514, 8.844, 3.05], [10.58, 0.326, 0.13]]}}, "structure_relaxed_by_dft": {"cubic_cell_side_angstrom": 11.325, "positions_angstrom": {"O": [[3.964, 6.991, 8.967], [1.388, 6.931, 8.883], [4.405, 10.272, 0.087], [4.434, 7.373, 1.218], [2.124, 6.689, 3.52], [10.735, 7.932, 2.547], [7.658, 3.34, 5.538], [0.2, 0.482, 9.099], [7.046, 8.001, 9.207], [6.002, 0.611, 1.039], [4.428, 7.512, 5.059], [10.465, 9.189, 0.503], [6.134, 6.774, 3.142], [6.544, 4.472, 7.739], [5.869, 9.723, 2.125], [7.161, 1.514, 3.429], [10.688, 4.154, 5.586], [8.812, 9.885, 9.33], [8.689, 5.488, 6.625], [1.505, 10.961, 7.13], [8.577, 0.249, 1.587], [6.002, 5.179, 0.983], [4.808, 3.916, 9.65], [9.228, 8.975, 4.357], [1.883, 4.287, 4.613], [6.026, 1.945, 8.468], [2.485, 1.843, 2.481], [4.236, 5.091, 4.01], [9.18, 4.506, 0.432], [9.233, 8.649, 6.951], [7.344, 2.736, 1.09], [6.301, 5.743, 5.564], [0.421, 2.347, 0.912], [2.477, 4.926, 10.024], [0.5, 7.069, 0.431], [9.096, 11.124, 5.947], [6.978, 9.492, 5.801], [2.133, 10.225, 9.467], [0.3, 0.226, 2.545], [1.025, 2.244, 6.048], [10.041, 7.432, 9.124], [3.331, 9.25, 6.963], [7.357, 3.806, 10.039], [11.146, 6.302, 7.014], [7.221, 7.409, 0.865], [3.912, 0.377, 6.925], [1.501, 9.051, 1.506], [9.321, 2.085, 10.432], [6.718, 4.025, 3.294], [11.307, 9.47, 8.35], [2.595, 4.426, 2.034], [2.671, 10.661, 4.952], [10.199, 6.539, 4.614], [5.353, 2.313, 5.142], [2.668, 2.5, 8.823], [2.739, 5.188, 7.341], [3.149, 2.741, 0.03], [0.144, 2.629, 3.55], [4.848, 2.947, 1.923], [6.907, 9.966, 11.155], [10.891, 4.935, 9.317], [6.154, 10.401, 8.639], [0.467, 8.755, 4.938]], "P": [[0.196, 8.34, 1.203], [2.983, 10.61, 6.42], [0.983, 10.631, 8.599], [5.727, 10.395, 0.792]], "Si": [[5.894, 6.799, 1.507], [2.682, 5.218, 3.491], [0.815, 1.707, 2.322], [3.259, 2.968, 1.63], [11.203, 6.346, 8.665], [7.351, 1.171, 1.851], [5.267, 6.313, 4.424], [6.196, 3.432, 8.956], [10.142, 5.632, 5.932], [6.632, 2.778, 4.353], [2.775, 5.971, 8.732], [9.762, 8.903, 8.445], [8.499, 3.244, 11.09], [8.564, 9.62, 5.77], [6.184, 3.834, 1.792], [7.289, 4.723, 6.331], [7.169, 9.552, 9.537], [0.603, 3.312, 4.933], [3.263, 3.499, 9.921], [10.602, 8.06, 4.179]], "Sr": [[8.373, 9.123, 1.997], [2.927, 8.205, 10.859], [4.237, 0.446, 9.415], [0.106, 2.736, 8.353], [6.601, 0.493, 6.597], [0.263, 4.689, 0.445], [0.067, 11.259, 4.918], [2.089, 7.269, 5.983], [5.521, 8.091, 7.279], [8.104, 6.238, 10.355], [3.447, 2.963, 6.426], [3.432, 8.881, 3.079], [10.545, 0.296, 0.151]]}}, "run_times": ["melt and quench on the learned potential PET-MAD-S 1.6 (with VASP's single points, to correct its pressure), 6 runs (96 to 103 atoms): 4,514 to 7,765 s each on 4 vCPUs (AMD EPYC, Intel Xeon).", "r²SCAN+rVV10 relaxation in VASP, 6 runs (96 to 103 atoms): 545 to 1,300 s each on 16 vCPUs (AMD EPYC, Intel Xeon).", "r²SCAN response to a field in VASP, 4 runs (96 to 103 atoms): 1,524 to 2,954 s each on 16 vCPUs (AMD EPYC).", "r²SCAN+rVV10 force constants in VASP, 4 runs (96 to 103 atoms): 515 to 1,137 s each on 16 vCPUs (AMD EPYC, Intel Xeon).", "r²SCAN+rVV10 elastic constants in VASP, 6 runs (96 to 103 atoms): 571 to 1,494 s each on 16 vCPUs (AMD EPYC, Intel Xeon).", "HSE06 levels in VASP, 4 runs (96 to 103 atoms): 217 to 241 s each on 16 vCPUs (AMD EPYC, Intel Xeon).", "r²SCAN optical spectrum in VASP, 4 runs (96 to 103 atoms): 470 to 1,238 s each on 16 vCPUs (AMD EPYC, Intel Xeon)."]}